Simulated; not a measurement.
{"formula": "TlInTe2", "space_group": "I4/mcm", "property": "relaxed structure and ground state", "method": {"name": "revPBE", "program": "dft", "in_general": "The crystal is relaxed with density functional theory in a plane-wave PAW code, using revPBE, a GGA functional, with spin. DFT starts from a learned potential's guess (PET-MAD or PET-OMat) where that lies near the starting structure, and from the starting structure too where the guess goes far. A few collinear magnetic orders are tried wherever a moment survives, and the relaxation keeps the starting symmetry unless such an order lowers it. All this is at 0 K, for perfectly ordered crystals, without zero-point energy, spin–orbit coupling, a Hubbard U or long-range dispersion forces.", "caveats": ["Spin–orbit coupling, which is left out, may narrow or close this gap. In our tests on 202 insulators with thallium, pooled over methods from PBE and r²SCAN to hybrids and G₀W₀, it took 0.15 eV off the gap in the median, and up to 1.0."]}, "structure": {"cell": {"a": 8.914, "c": 7.421}, "sites": [["Tl", "4a", 0, 0, 0.25], ["In", "4b", 0, 0.5, 0.25], ["Te", "8h", 0.1742, 0.6742, 0]], "relaxed_in": "revPBE", "starting_structure": "a measured one from the Crystallography Open Database", "before_relaxation": {"space_group": "I4/mcm", "cell": {"a": 8.478, "c": 7.185}, "sites": [["Tl", "4a", 0, 0, 0.25], ["In", "4b", 0, 0.5, 0.25], ["Te", "8h", 0.18, 0.68, 0]]}}, "values": {"volume_Å3_per_atom": 36.85, "density_g_per_cm3": 6.47, "formation_energy_eV_per_atom": -0.393, "band_gap_eV": 0.85, "least_direct_gap_eV": 0.95, "magnetic_order": "none"}, "measured": ["Measured at an unlisted temperature: a = 8.478 Å and c = 7.185 Å (Banys et al., Materials Letters 9, 269, 1990; COD 1537729). The relaxed volume is 14.2% larger. In the measured cell, the relaxed fractional coordinates put every atom within 0.07 Å of its measured place."], "notes_on_the_results": {"notes": ["Relaxed TlInTe₂: space group I4/mcm, 8 atoms in the primitive cell, 36.85 Å³ per atom, 6.47 g/cm³", "Neighbours: Tl has 2 Tl at 3.71 Å (180° apart). In has 4 Te at 2.87 Å [InTe₄ tetrahedron, angles 100 to 115°]. Te has 2 In at 2.87 Å (80° apart). The shortest In–In distance is 3.71 Å.", "The strongest bonds, judged by their lengths, form chains, and the shortest contact between those is Tl–Te at 3.78 Å.", "Formation energy: −0.393 eV per atom, from hcp Tl (space group P6_3/mmc), tetragonal In (space group I4/mmm) and trigonal Te (space group P3_121).", "Magnetism: no moments survive from a start with parallel spins.", "Band gap (revPBE): 0.85 eV, indirect, from the zone-boundary point k = (1, 0, 0) to a point near k = (0.5, 0.5, 0.25). The least direct gap is 0.95 eV, at a point near k = (1, 0, 0.07). Spin–orbit coupling, which is left out, may narrow or close this gap. In our tests on 202 insulators with thallium, pooled over methods from PBE and r²SCAN to hybrids and G₀W₀, it took 0.15 eV off the gap in the median, and up to 1.0. Here k is in the reciprocal axes of the conventional cell."]}, "run_times": {"this_calculation": ["revPBE single point (8 atoms, 32 k-points, spin-polarised): 12 s on 4 vCPUs (Intel Xeon).", "revPBE relaxation, 2 runs (8 atoms): 27 s (5×5×5 k-mesh, 4 steps) and 39 s (4×4×4 k-mesh, 8 steps) on 4 vCPUs (Intel Xeon).", "revPBE single point with band energies, 4 runs (8 atoms, 32 k-points): from 4 s (bands at 11 k-points) to 12 s (bands at 24 k-points) on 4 vCPUs, summing to 25 s.", "Together these used 6.9 vCPU-minutes."]}}